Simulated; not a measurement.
{"formula": "SiSe", "space_group": "Imma", "property": "one free layer's structure and bands, and the energy to peel it off the crystal", "method": {"name": "r²SCAN+rVV10, with HSE06 for the gap that is marked so", "program": "dft", "known_error": "In our tests its exfoliation energies lay within the wide scatter of measurements for three crystals and 35% under the one measurement for a fourth, the gaps of 11 monolayers were on average a fifth narrower than tunnelling spectra give on a substrate (which itself narrows them), and the ionisation energies of three dichalcogenides were within 0.15 eV of the usual values on a substrate, so that with the narrow gaps their affinities came out 0.4 to 0.6 eV too large, while wide-gap BN's ionisation energy was 1.5 eV too small. Those tests were all without HSE06."}, "notes": ["The layer's values leave out spin–orbit coupling.", "The shortest contact between the crystal's layers is Se–Se.", "The layer was relaxed with about 14 Å of vacuum between its images, keeping its symmetry, and wasn't tested for distortions or unstable vibrations. Its cell is converged to about 0.3% by its stress, with any steps made between relaxations in fixed cells.", "The space group and the ground state are the bulk crystal's, as are the sizes of the errors in the later notes, though their warnings about the method hold for the layer too."], "caution": "Some of these results are doubtful; see the notes after them.", "structure": {"free_layer": {"layer_group_in_its_standard_setting": "pmma", "cell": {"a": 3.495, "b": 3.973, "gamma": 90.0}, "columns": ["element", "x", "y", "height_Å"], "atoms": [["Si", 0.0, 0.25, -0.645], ["Si", 0.0, 0.75, 0.645], ["Se", 0.5, 0.25, -2.134], ["Se", 0.5, 0.75, 2.134]], "relaxed_in": "r²SCAN+rVV10"}, "bulk_crystal": {"cell": {"a": 3.503, "b": 3.964, "c": 15.145}, "sites": [["Si", "4e", 0, 0.25, 0.0426], ["Se", "4e", 0, 0.25, 0.3592]], "relaxed_in": "r²SCAN+rVV10", "starting_structure": "a calculated one from the Alexandria database"}}, "values": {"exfoliation_energy_meV_per_Å2": 11.7, "exfoliation_energy_meV_per_atom": 40, "exfoliation_energy_from_a_better_stacking_meV_per_Å2": 16.7, "layer_band_gap_eV": 0.34, "layer_gap_is_direct": true, "layer_valence_top_at": "Γ", "layer_conduction_bottom_at": "Γ", "layer_band_gap_hse06_eV": 0.85, "layer_ionisation_energy_eV": 4.72, "layer_electron_affinity_eV": 4.38, "layer_magnetic_order": "none", "layer_thickness_between_outermost_nuclei_Å": 4.27, "layer_strain_when_freed_percent": {"least": -0.2, "greatest": 0.2}, "layer_spacing_in_the_crystal_Å": 7.57, "shortest_contact_between_layers_Å": 3.74}, "ground_state": {"method": "r²SCAN+rVV10", "program": "dft", "energy_above_hull_meV_per_atom": 66, "magnetic_order": "none"}, "notes_on_the_results": {"notes": ["By an estimate from runs of rigid layers, the crystal would gain 5.0 meV/Å² by sliding its layers to another stacking.", "Where the edges lie is less sure than the gap, since other valleys may come close.", "In HSE06, by the DFT code, at the same positions and without spin–orbit coupling, the layer's gap is 0.85 eV, direct or nearly so. The crystal's gap in HSE06 is 0.72 eV.", "The remaining notes are on the crystal's structure and ground state.", "In r²SCAN+rVV10, a gap as narrow as this crystal's is often half the real one, or less."]}, "run_times": {"this_property": ["r²SCAN+rVV10 single point, 23 runs (4 atoms): from 7 s (72 k-points, cell with vacuum) to 13 s (360 k-points) on 4 vCPUs (AMD EPYC), summing to 4.4 min.", "r²SCAN+rVV10 relaxation in a fixed cell, 4 runs (4 atoms, 72 k-points, cell with vacuum): from 10 s (4 steps) to 16 s (5 steps) on 4 vCPUs (AMD EPYC), summing to 49 s.", "r²SCAN+rVV10 single point with band energies, 2 runs (4 atoms, 72 k-points, cell with vacuum): 7 s (bands at 8 k-points) and 17 s (bands at 116 k-points) on 4 vCPUs (AMD EPYC).", "HSE06 single point with band energies, 3 runs (4 atoms): from 15 s (243 k-points, bands at 2 k-points) to 21 s (70 k-points, bands at 1 k-point) on 16 vCPUs (AMD EPYC), summing to 56 s.", "Together these used 37 vCPU-minutes."]}}